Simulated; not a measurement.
{"formula": "C28H26N4NiO10", "space_group": "P-1", "property": "orbital make-up of the electronic states", "method": {"name": "r²SCAN+rVV10, with Löwdin's projections of the states", "program": "our DFT code", "known_error": "In our tests on 61 crystals, our DFT code and VASP agreed within 0.05 eV on a centre and 1 point on a share nine times in ten, but another choice of orbitals often changes a share by 10 to 60% of itself, and typically moves a centre by 0.1 eV, or by 0.3 for an early metal's d and 0.7 for a metal's p."}, "notes": ["Our DFT code projects the states on free atoms' orbitals, made orthogonal by Löwdin's method, and our own script averages over energy, so counts and shares are approximate.", "A shell's centre is the mean energy of the middle 80% of its filled states, over all its element's atoms, and its marks are the means around their 10% and 90% points. Its count includes its share of the bonds, so a formally empty shell has one too.", "Energies are from the valence-band top, and states are counted down to −12 eV. A shell may have gaps between its marks, so its centre is a mean and needn't be a level. Weight in a distant band can pull a mark far out, and the centre too.", "The shares of the highest filled and the lowest empty state are means over any states that are degenerate with them. Those within 0.3 eV can differ, since a flatter band nearby can outweigh that state.", "The rest of the states lies in shells that aren't named, such as most elements' outer s, or in no orbital, as between the atoms. Most metals' empty p shells aren't projected on, so their neighbours' counts and shares take in part of that weight.", "The remaining notes are on the crystal's structure and ground state.", "Without a U, the gap in r²SCAN+rVV10 of a compound with moments on an open d shell can be several times too narrow.", "r²SCAN+rVV10 can choose the wrong magnetic order, or give one to a crystal that really has none."], "caution": "Some of these results are doubtful; see the notes after them.", "values": {"filled_shells": {"N 2p": {"electrons_per_atom": 3.7, "centre_eV": -5.43, "lower_mark_eV": -9.9, "upper_mark_eV": -1.7}, "H 1s": {"electrons_per_atom": 0.6, "centre_eV": -6.83, "lower_mark_eV": -10.2, "upper_mark_eV": -3.4}, "Ni 3d": {"electrons_per_atom": 8.3, "centre_eV": -1.48, "lower_mark_eV": -4.4, "upper_mark_eV": -0.5}, "C 2p": {"electrons_per_atom": 2.6, "centre_eV": -5.51, "lower_mark_eV": -9.7, "upper_mark_eV": -1.9}, "O 2p": {"electrons_per_atom": 4.7, "centre_eV": -4.07, "lower_mark_eV": -7.9, "upper_mark_eV": -1.4}}, "shares_within_0.3_eV_of_the_valence_band_top_percent": {"Ni 3d": 39, "O 2p": 22, "N 2p": 21, "C 2p": 7, "H 1s": 2, "the rest": 9}, "shares_within_0.3_eV_of_the_conduction_band_bottom_percent": {"C 2p": 72, "O 2p": 22, "N 2p": 1, "Ni 3d": 1, "the rest": 3}, "shares_of_the_highest_filled_state_percent": {"Ni 3d": 39, "O 2p": 22, "N 2p": 21, "C 2p": 8, "H 1s": 2, "the rest": 9}, "shares_of_the_lowest_empty_state_percent": {"C 2p": 69, "O 2p": 24, "Ni 3d": 2, "N 2p": 1, "the rest": 4}, "other_spins_edge_below_the_valence_band_top_eV": 0.53, "other_spins_edge_above_the_conduction_band_bottom_eV": 0.01, "top_and_bottom_have_opposite_spins": true}, "structure": {"cell": {"a": 7.745, "b": 9.528, "c": 9.771, "alpha": 76.6, "beta": 71.56, "gamma": 85.95}, "sites": [["N", "2i", 0.002, 0.912, 0.2113], ["N", "2i", 0.3295, 0.8658, 0.5629], ["H", "2i", -0.0093, 0.5161, 0.1826], ["H", "2i", 0.0162, 0.7444, 0.6065], ["H", "2i", 0.195, 0.6464, 0.2648], ["H", "2i", 0.2476, 0.2986, 0.4712], ["H", "2i", 0.2487, 0.1879, 0.727], ["H", "2i", 0.2215, 0.8347, 0.8914], ["H", "2i", 0.254, 1.0005, 0.1689], ["H", "2i", 0.2307, 0.8043, 0.6448], ["H", "2i", 0.3247, 0.4811, 0.7498], ["H", "2i", 0.3557, 0.9667, 0.844], ["H", "2i", 0.3833, 0.6587, 0.8525], ["H", "2i", 0.4155, 0.2125, 0.0616], ["H", "2i", 0.4284, 0.9045, 0.5935], ["Ni", "1a", 0, 0, 0], ["C", "2i", 0.0139, 0.7925, 0.4952], ["C", "2i", 0.0604, 0.2676, 0.0866], ["C", "2i", 0.1281, 0.4788, 0.1753], ["C", "2i", 0.1338, 0.2325, 0.5474], ["C", "2i", 0.1355, 0.1705, 0.6901], ["C", "2i", 0.1448, 0.9352, 0.2521], ["C", "2i", 0.1566, 0.8787, 0.3933], ["C", "2i", 0.1897, 0.3549, 0.1199], ["C", "2i", 0.2403, 0.5506, 0.2218], ["C", "2i", 0.3195, 0.9176, 0.4271], ["C", "2i", 0.3668, 0.3062, 0.1076], ["C", "2i", 0.4156, 0.498, 0.2147], ["C", "2i", 0.4627, 0.4327, 0.7317], ["C", "2i", 0.4786, 0.3771, 0.1561], ["O", "2i", 0.107, 0.7197, 0.8475], ["O", "2i", 0.1267, 0.1834, 0.0008], ["O", "2i", 0.2597, 0.9135, 0.9268], ["O", "2i", 0.4373, 1.0001, 0.3306], ["O", "2i", 0.4955, 0.6679, 0.329]], "relaxed_in": "r²SCAN+rVV10", "starting_structure": "a measured one from the Crystallography Open Database"}, "ground_state": {"method": "r²SCAN+rVV10", "program": "our DFT code", "energy_above_hull_meV_per_atom": 183, "magnetic_order": "ferromagnetic", "kind_of_order_is_decided_in_this_method": false}, "notes_on_the_results": {"notes": ["What a shell has below the lowest energy that is counted, as in the 2s bands of N, O and F, is left out, so its count can be short. That limit may run through a band here, so the marks and centres of H 1s may depend on it.", "The remaining notes are on the crystal's structure and ground state.", "The magnetic order is undecided, since the lowest states are too close to rank with confidence. The spins lie 7.7 Å or more apart and hardly couple, so they would be paramagnetic at all but the lowest temperatures."]}, "run_times": {"this_property": ["Our DFT code, r²SCAN+rVV10 single point with density of states (69 atoms, 36 k-points, 288-point k-mesh for the density of states, spin-polarised): 9.0 min on 16 vCPUs (Intel Xeon)."]}}